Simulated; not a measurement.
{"formula": "BiTaO4", "space_group": "Pnna", "property": "the gap in a hybrid made for molecules, with unscreened exchange at long range", "method": {"name": "a long-range corrected hybrid, starting from the crystal as relaxed in r²SCAN", "program": "dft", "settings": {"hybrid": "LC-wPBE"}, "run_in": "LC-ωPBE", "as_run": ["The DFT code calculated the crystal as relaxed in r²SCAN, with no atom moved, in LC-ωPBE, which has no exact exchange at short range and 100% at long range, on PBE."], "in_general": "CAM-B3LYP (Yanai et al., 2004) and LC-ωPBE (Vydrov and Scuseria, 2006) lack a crystal's screening. Spin–orbit coupling and zero-point motion are left out. Allowing for those, in our tests CAM-B3LYP's gaps were 1 to 3 eV too wide in semiconductors and main-group oxides, and LC-ωPBE's 4 to 5, reaching 5 and 7 with partly filled d shells. CAM-B3LYP was within about 1 eV in alkali halides and alkaline-earth fluorides. The DFT code gives the levels and the moments. Our own scripts find the band edges, taking levels between the k-mesh's points from a like hybrid of shorter range.", "caveats": ["Spin–orbit coupling, which is left out, may narrow this gap. In our tests on 266 insulators with bismuth, pooled over methods from PBE and r²SCAN to hybrids and G₀W₀, it took 0.45 eV off the gap in the median, and up to 1.7."]}, "notes": ["The DFT code calculated the crystal as relaxed in r²SCAN, with no atom moved, in LC-ωPBE, which has no exact exchange at short range and 100% at long range, on PBE."], "structure": {"cell": {"a": 5.66, "b": 11.8, "c": 4.984}, "sites": [["Bi", "4c", 0.25, 0, 0.2209], ["Ta", "4d", 0.6363, 0.25, 0.25], ["O", "8e", 0.0848, 0.0977, 0.9123], ["O", "8e", 0.1435, 0.6959, 0.0059]], "relaxed_in": "r²SCAN", "starting_structure": "a measured one from the Crystallography Open Database"}, "values": {"band_gap_by_LC-ωPBE_in_eV": 9.58}, "notes_on_the_results": {"notes": ["Band gap (LC-ωPBE): 9.58 eV, indirect, from a point near k = (0, 0, 0.33) to a point near k = (0.19, 0, 0). The least direct gap is 9.67 eV, at Γ. Spin–orbit coupling, which is left out, may narrow this gap. In our tests on 266 insulators with bismuth, pooled over methods from PBE and r²SCAN to hybrids and G₀W₀, it took 0.45 eV off the gap in the median, and up to 1.7. r²SCAN's own gap is 3.54 eV, from Γ to a point near k = (0.19, 0, 0), and its least direct gap is 3.57 eV. Here k is in the reciprocal axes of the conventional cell."]}, "run_times": {"this_calculation": ["LC-ωPBE single point (24 atoms, 18 k-points): 43 s on 16 vCPUs (AMD EPYC).", "The DFT code, double-range-separated hybrid single point with band energies (24 atoms, 18 k-points, bands at 7 k-points): 2.3 min on 16 vCPUs (AMD EPYC).", "Together these used 48 vCPU-minutes."]}}